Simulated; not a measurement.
{"formula": "Ca3SnSe4", "space_group": "Cmmm", "property": "spin–orbit splittings at the band edges", "method": {"name": "r²SCAN with spin–orbit coupling", "program": "dft", "known_error": "In our tests on 11 semiconductors with no atom heavier than tellurium, r²SCAN's split-off energies were typically 5% under the measured ones (in Carrier and Wei, arXiv:cond-mat/0403409), while its gaps are usually too narrow, and its spin splittings have had only one test against measurement (Sakano et al., arXiv:1205.3005)."}, "notes": ["The bands, and so the gap, were made self-consistent with spin–orbit coupling, with no atom moved.", "The crystal has an inversion, which with time reversal keeps every level twofold, so no band's spins are split.", "Coordinates of k are in the reciprocal axes of the conventional cell.", "The remaining notes are on the crystal's structure and ground state.", "The gap in r²SCAN+rVV10 is typically 20 to 30% too narrow, by our tests."], "caution": "The crystal's structure or ground state is in some doubt; see the notes after the results.", "values": {"r²SCAN_gap_without_the_coupling_eV": 1.98, "r²SCAN_gap_with_the_coupling_eV": 1.97, "valence_top_at": "zone-boundary point k = (0.5, 0.5, 0)", "conduction_bottom_at": "Γ", "valence_spin_splitting_meV": 0, "valence_spin_splitting_coefficient_α_eV_Å": 0, "conduction_spin_splitting_meV": 0, "conduction_spin_splitting_coefficient_α_eV_Å": 0}, "structure": {"cell": {"a": 8.431, "b": 11.904, "c": 4.198}, "sites": [["Ca", "2a", 0, 0, 0], ["Ca", "4f", 0.25, 0.25, 0.5], ["Sn", "2b", 0.5, 0, 0], ["Se", "4h", 0.2448, 0, 0.5], ["Se", "4i", 0, 0.2479, 0]], "relaxed_in": "r²SCAN+rVV10", "starting_structure": "a calculated one from the Alexandria database"}, "ground_state": {"method": "r²SCAN+rVV10", "program": "dft", "energy_above_hull_meV_per_atom": 39, "magnetic_order": "none"}, "notes_on_the_results": {"notes": ["Without the coupling, neither edge is a threefold level that lies clear of the other bands, so no split-off energy is given.", "The remaining notes are on the crystal's structure and ground state.", "Another structure of this formula, one from Alexandria in space group P4/mmm, lies 18 meV per atom below the crystal."]}, "run_times": {"this_property": ["r²SCAN single point, 2 runs (8 atoms): 11 s (54 k-points) and 17 s (225 k-points) on 4 vCPUs (Intel Xeon).", "r²SCAN single point with band energies, 3 runs (8 atoms, 54 k-points): from 9 s (bands at 11 k-points) to 16 s (bands at 76 k-points) on 4 vCPUs (Intel Xeon), summing to 35 s.", "r²SCAN+SOC single point with band energies (8 atoms, 54 k-points, with a search for the band edges over many further k-points): 10 s on 16 vCPUs (AMD EPYC).", "Together these used 6.9 vCPU-minutes."]}}